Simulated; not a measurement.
{"formula": "ScFe3Rh4", "space_group": "P4/mmm", "property": "magnetic ground state among collinear orders", "method": {"name": "r²SCAN", "program": "dft", "known_error": "On metals of V to Ni other than oxides and halides in our tests, it told rightly whether a magnet has a net moment or is an antiferromagnet in 82 of 96, made strong magnets' net moments 14% too large on average, and gave moments to 13 of 22 that have no magnetic order. Its competing phases and elements may have used any of our builds. Put on one zero, their energies agreed within 0.13 meV per atom in nine of ten, but about one magnetic run in fifty ended in another state."}, "notes": ["The moments are spins alone, and a site's is that within a sphere whose radius is about 0.4 of its atom's shortest bond.", "A label such as Fe1 counts that element's sites, in the structure's order.", "Moments that are too large can reverse the polarisation's sign, as they do in iron.", "r²SCAN puts the magnetic metals Cr, Fe and Co too low in energy beside many of their compounds, so one that has been made can seem unstable, most of all where that element is among its competing phases.", "In our tests r²SCAN made most magnetic metals' net moments too large, a few by over half. A weak moment can be several times too large, and even a large one may not be real."], "caution": "Some of these results are doubtful; see the notes after them.", "structure": {"cell": {"a": 4.304, "c": 6.095}, "sites": [["Sc", "1a", 0, 0, 0], ["Fe", "1b", 0, 0, 0.5], ["Fe", "1c", 0.5, 0.5, 0], ["Fe", "1d", 0.5, 0.5, 0.5], ["Rh", "4i", 0, 0.5, 0.2602]], "relaxed_in": "r²SCAN", "starting_structure": "a calculated one from the Alexandria database"}, "values": {"magnetic_order": "ferromagnetic", "kind_of_order_is_decided_in_this_method": true, "net_moment_μB_per_formula_unit": 13.33, "magnetisation_T": 1.38, "site_moments_μB": {"Sc": -0.1, "Fe1": 3.51, "Fe2": 3.44, "Fe3": 3.44, "Rh": 0.88}, "spin_polarisation_at_fermi_level_percent": -71, "list_of_orders": [{"order": "parallel spins", "energy_meV_per_magnetic_atom": 0}, {"order": "spins opposed in all of the Fe1–Fe3 pairs at 3.04 Å, all of the Fe2–Fe3 pairs at 3.05 Å and none of the Fe1–Fe1 pairs at 4.30 Å", "energy_meV_per_magnetic_atom": 56}, {"order": "spins opposed in none of the Fe1–Fe3 pairs at 3.04 Å, all of the Fe2–Fe3 pairs at 3.05 Å and none of the Fe1–Fe1 pairs at 4.30 Å", "energy_meV_per_magnetic_atom": 57}]}, "ground_state": {"method": "r²SCAN", "program": "dft", "energy_above_hull_meV_per_atom": 30}, "notes_on_the_results": {"notes": ["By their coarse meshes of k-points, the list's energies can be several meV off.", "The polarisation is averaged over about 0.1 eV, and is negative since it favours the minority spin.", "This is the lowest state found from 14 collinear starts. The list's distances and energies, per Fe, are from rougher runs with fewer k-points, on the structure relaxed from parallel spins. With the two compared states relaxed and with the full k-points, the best other state lies 54 meV per Fe higher. The list leaves out further states, from +59 up.", "The ground state leaves out spin–orbit coupling, which is strong on Rh, and can change or remove the moments, and with them the order and any gap."]}}